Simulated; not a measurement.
{"formula": "AgCuIn2Te4", "space_group": "I-42m", "property": "Seebeck coefficient against doping and temperature", "of": {"carriers": "electrons"}, "method": {"name": "Boltzmann equation at a constant relaxation time, on r²SCAN's bands with spin–orbit coupling and without rVV10", "program": "The DFT code and BoltzTraP2 26.3.1", "known_error": "In our tests on six undoped semimetals at 300 K, it had the wrong sign in four, and missed the measured coefficients by 9 to 177 μV/K. In later tests with the DFT code on ScAs and WSi₂, whose bands overlap by over 1 eV, it had the right signs, and missed their small coefficients by up to 7 μV/K. In our tests on 18 doped crystals with gaps under 1 eV in r²SCAN, it missed 76 measured coefficients by 24 μV/K in the median, and nine in ten by under 100."}, "notes": ["BoltzTraP2 interpolated the bands from 119 k-points that symmetry leaves distinct, and misses further points near the edges by about 3 meV.", "The undoped values hang on the gap, and the coefficient above all on the assumption that electrons and holes have the same relaxation time.", "Each mass is that of one parabolic band with as many electrons and the same conductivity or Seebeck coefficient. Those are of the electrons alone, and count the undoped crystal's own among them.", "The values without an axis are for grains of all orientations side by side.", "While one sign of carrier conducts, the coefficient depends on how the relaxation time changes with energy, and not on its length. The second set of values has scattering in proportion to the density of states, which in doped crystals missed measurements by more, nearly always falling short, and sometimes had the wrong sign.", "Doping only moves the Fermi level in the static crystal's bands, which is crude at 10²¹ per cm³. Phonon drag and polarons are left out, and whether the crystal can be so doped or so heated isn't calculated.", "The remaining notes are on the crystal's structure and ground state.", "The ground state's two gaps alone don't show whether spin–orbit coupling has inverted the bands.", "r²SCAN+rVV10 puts Cu's and Ag's filled d levels too high, so such a compound's gap is typically 0.6 to 1.1 eV too narrow, and can close.", "With spin–orbit coupling a gap in r²SCAN+rVV10 is usually too narrow, unless the bands are inverted, so it needn't be nearer the real one than the gap without."], "caution": "Some of these results are doubtful; see the notes after them.", "structure": {"cell": {"a": 6.332, "c": 12.583}, "sites": [["Ag", "2a", 0, 0, 0], ["Cu", "2b", 0, 0, 0.5], ["In", "4d", 0, 0.5, 0.25], ["Te", "8i", 0.2365, 0.2365, 0.3855]], "relaxed_in": "r²SCAN+rVV10", "starting_structure": "a calculated one from the Alexandria database"}, "values": {"net_doping_per_cm3": [1e+18, 1e+19, 1e+20, 1e+21], "seebeck_coefficient_microvolt_per_K": {"300 K": [-130, -112, -50, null], "600 K": [-155, -187, -97, null], "900 K": [-124, -171, -137, null]}, "seebeck_coefficient_with_scattering_by_density_of_states_microvolt_per_K": {"300 K": [-27, 50, -16, null], "600 K": [-59, 3, -20, null], "900 K": [-55, -35, -17, null]}, "seebeck_coefficient_by_axis_microvolt_per_K": {"a": {"300 K": [-130, -115, -50, null], "600 K": [-160, -190, -97, null], "900 K": [-130, -176, -137, null]}, "c": {"300 K": [-131, -107, -49, null], "600 K": [-144, -180, -97, null], "900 K": [-111, -162, -136, null]}}, "conductivity_over_relaxation_time_1e18_per_ohm_m_s": {"300 K": [0.44, 2.1, 13, null], "600 K": [0.78, 1.9, 13, null], "900 K": [2.1, 2.7, 12, null]}, "conductivity_over_relaxation_time_by_axis_1e18_per_ohm_m_s": {"a": {"300 K": [0.44, 2.2, 14, null], "600 K": [0.79, 2.0, 13, null], "900 K": [2.1, 2.7, 13, null]}, "c": {"300 K": [0.44, 2.1, 12, null], "600 K": [0.76, 1.9, 11, null], "900 K": [2.0, 2.5, 11, null]}}, "undoped_seebeck_coefficient_microvolt_per_K": {"300 K": -146, "600 K": -130, "900 K": -116}, "undoped_seebeck_coefficient_with_scattering_by_density_of_states_microvolt_per_K": {"300 K": -128, "600 K": -70, "900 K": -57}, "undoped_seebeck_coefficient_by_axis_microvolt_per_K": {"a": {"300 K": -148, "600 K": -135, "900 K": -122}, "c": {"300 K": -143, "600 K": -118, "900 K": -103}}, "undoped_conductivity_over_relaxation_time_1e18_per_ohm_m_s": {"300 K": 0.12, "600 K": 0.7, "900 K": 2.0}, "undoped_conductivity_over_relaxation_time_by_axis_1e18_per_ohm_m_s": {"a": {"300 K": 0.12, "600 K": 0.71, "900 K": 2.1}, "c": {"300 K": 0.12, "600 K": 0.68, "900 K": 1.9}}, "undoped_carriers_of_each_sign_per_cm3": {"300 K": 1.8e+17, "600 K": 2.4e+18, "900 K": 9.9e+18}, "fermi_level_above_the_conduction_band_bottom_eV": {"300 K": [0.08, 0.18, 0.35, null], "600 K": [0.06, 0.14, 0.34, null], "900 K": [0.07, 0.11, 0.31, null]}, "conductivity_mass_in_electron_masses": {"300 K": [0.065, 0.13, 0.21, null], "600 K": [0.12, 0.15, 0.22, null], "900 K": [0.18, 0.19, 0.24, null]}, "seebeck_mass_in_electron_masses": {"300 K": [0.052, 0.19, 0.36, null], "600 K": [0.15, 0.22, 0.37, null], "900 K": [0.27, 0.29, 0.39, null]}, "highest_power_factor_over_relaxation_time_1e10_W_per_m_K2_s": {"300 K": 3.6, "600 K": 12, "900 K": 24}, "doping_at_that_power_factor_per_cm3": {"300 K": 3e+19, "600 K": 1e+20, "900 K": 2e+20}, "seebeck_coefficient_at_that_power_factor_microvolt_per_K": {"300 K": -80, "600 K": -94, "900 K": -102}, "with_a_coefficient_of_at_least_100_microvolt_per_K": {"highest_power_factor_over_relaxation_time_1e10_W_per_m_K2_s": {"300 K": 3.3, "600 K": 12}, "doping_at_that_power_factor_per_cm3": {"300 K": 2e+19, "600 K": 9e+19}, "seebeck_coefficient_at_that_power_factor_microvolt_per_K": {"300 K": -100, "600 K": -100}}, "gap_of_these_bands_eV": 0.09}, "ground_state": {"method": "r²SCAN+rVV10", "program": "dft", "energy_above_hull_meV_per_atom": 4, "magnetic_order": "none"}, "notes_on_the_results": {"notes": ["The undoped crystal's own electrons and holes change the coefficient by 10 μV/K or more up to 10¹⁹ per cm³ at 600 K and up to 10¹⁹ at 900 K, and the second set's often at heavier doping and lower temperature too. Those values hang on the gap, and on giving electrons and holes the same relaxation time. r²SCAN usually makes a gap too narrow. HSE06 gives these bands a gap of 0.52 eV.", "The bands have a gap of 0.09 eV, against a gap of 0.26 eV without spin–orbit coupling. A narrow gap or an overlap can change much with the method, and these results with it.", "Within 0.3 eV of their bottom, the conduction bands have minima at Γ (one valley) and at the zone-boundary point k = (0.5, 0.5, 0) (2 valleys, 0.17 eV higher). Here k is in the reciprocal axes of the conventional cell. Valleys with a barrier of under 15 meV between them count as one.", "A null Seebeck coefficient at one doping is where the Fermi level would lie over 0.5 eV beyond the gap, which wasn't calculated.", "The highest power factor is sought among the dopings of 10¹⁷ to 10²¹ per cm³ that give the coefficient the carriers' own sign, and leave the Fermi level within 0.5 eV of the gap. At 300 and 600 K its coefficient is under 100 μV/K in size, so the carriers' own conduction of heat would leave a poor thermoelectric."]}, "run_times": {"this_property": ["r²SCAN single point, 2 runs (8 atoms): 8 s (36 k-points) and 12 s (147 k-points) on 4 vCPUs (AMD EPYC).", "r²SCAN single point with band energies, 3 runs (8 atoms, 5×5×5 k-mesh): from 10 s (bands at 3 k-points) to 22 s (bands at 61 k-points) on 4 vCPUs (AMD EPYC), summing to 42 s.", "r²SCAN+SOC single point with band energies, 4 runs (8 atoms, 75 k-points): from 15 s (bands at 8 k-points) to 27 s (bands at 67 k-points) on 16 vCPUs (AMD EPYC), summing to 83 s.", "BoltzTraP2, band interpolation and Boltzmann transport (8 atoms, 10 bands, 119 irreducible k-points): 6 s on 4 vCPUs (AMD EPYC).", "BoltzTraP2, band interpolation and search for valleys (8 atoms, 10 bands, 119 irreducible k-points): 6 s on 4 vCPUs (AMD EPYC).", "Together these used 27 vCPU-minutes."]}}